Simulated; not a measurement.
{"formula": "CaGa2P2", "space_group": "P6_3/mmc", "property": "self-trapping of a carrier as a small polaron", "of": {"carrier": "hole"}, "method": {"name": "r²SCAN supercell at one k-point, searched from several distortions in PBEsol, with the carrier's self-interaction avoided by taking its energy from an orbital of the distorted, neutral cell and its forces from a run with a twentieth of it", "program": "VASP 6.6.1, with our DFT code for the permittivities", "known_error": "In 34 cases in oxides and halides, of which only three were free holes, it agreed with measurement on whether a carrier traps itself."}, "notes": ["A starting distortion around a single atom was calculated for Ga, P and Ca."], "caution": "The crystal's structure or ground state is in some doubt; see the notes after the results.", "values": {"trapping_energy_eV": 0.0}, "structure": {"cell": {"a": 3.84, "c": 16.398}, "sites": [["Ca", "2a", 0, 0, 0], ["Ga", "4f", "1/3", "2/3", 0.1754], ["P", "4f", "1/3", "2/3", 0.6155]], "relaxed_in": "r²SCAN", "starting_structure": "a calculated one from the Materials Project"}, "ground_state": {"method": "r²SCAN", "program": "our DFT code", "energy_above_hull_meV_per_atom": 0, "magnetic_order": "none"}, "notes_on_the_results": {"notes": ["The supercell has 70 atoms, and its images lie 10.2 Å apart. In that cell, at one mean-value k-point, away from Γ, VASP relaxed five starting distortions with PBEsol, in which none bound the hole, and then the likeliest of them with r²SCAN. In r²SCAN, at that k-point, the undistorted cell's highest filled orbital is 49% on P, 40% on Ga and 11% on Ca, counting only what lies within spheres about the atoms.", "No self-trapped hole was found. From the likeliest starting structure it spread too far to count as localised in both functionals, even when the forces that it exerts on the atoms were artificially increased. So the trapping energy is given as 0. A large polaron, wider than the cell, isn't ruled out.", "The remaining notes are on the crystal's structure and ground state.", "In r²SCAN, a gap as narrow as this crystal's is often half the real one, or less."]}, "run_times": {"this_property": ["Our DFT code, r²SCAN single point (10 atoms, 72 k-points): 7 s on 4 vCPUs (Intel Xeon Platinum 8488C).", "Our DFT code, r²SCAN DFPT Γ-point phonons, permittivity and Born charges with their ground state (10 atoms, 128 k-points, 784-point k-mesh for the density and further k-points of its own for the field's response): 45 s on 16 vCPUs (AMD EPYC)."]}}